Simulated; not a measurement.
{"formula": "LaNi5P3", "space_group": "Cmcm", "property": "optical response and colour of a metal", "method": {"name": "r²SCAN", "program": "dft", "known_error": "In our tests on 21 metals, its reflectance near 633 nm missed the measured one by 4 percentage points in the median, but by 19 to 28 in copper, TiN and AuAl₂, and in an earlier test by 38 in VN."}, "notes": ["The spectrum is that of independent particles, without local fields or spin–orbit coupling. The free electrons' damping isn't calculated, but taken as 0.1 eV. The transitions between bands are smeared by 0.1 eV, and their lifetimes, which would smooth peaks and dips, are left out.", "A reflectance is a flat surface's at normal incidence, and the colour is that of its mirror reflection in daylight. They and ε are means over polarisations. The film is free-standing and has that mean ε, and the sunlight is AM1.5G. The sphere is far smaller than the wavelength, and a value for a range is a mean over photon energy.", "r²SCAN misplaces the f levels of La, so the transitions from or to them are unreliable.", "The lowest plasmon is taken as the first energy at which ε₁ rises through zero with an ε₂ under 2, or under 5 if that zero is sharp. The strongest peak of energy loss can lie far higher. Over 8 eV ε₁ often grazes zero, so the plasmon can be many eV wide, and another zero could have counted. Its energy hasn't been tested against measurement."], "structure": {"cell": {"a": 3.617, "b": 11.627, "c": 11.446}, "sites": [["La", "4c", 0, 0.1632, 0.25], ["Ni", "4a", 0, 0, 0], ["Ni", "8f", 0, 0.1982, 0.5682], ["Ni", "8f", 0, 0.4501, 0.1453], ["P", "4c", 0, 0.8845, 0.25], ["P", "8f", 0, 0.3815, 0.5374]], "relaxed_in": "r²SCAN", "starting_structure": "a measured one from the Crystallography Open Database"}, "values": {"unscreened_plasma_energy_of_free_electrons_eV": 2.64, "least_unscreened_plasma_energy_over_polarisations_eV": 2.33, "polarisation_of_plasmon_and_onset": "along a", "lowest_plasmon_eV": 16.61, "interband_onset_eV": null, "reflectance_percent": {"450 nm": 44, "550 nm": 48, "633 nm": 52, "650 nm": 52}, "permittivity_at_633_nm": {"ε1": 0.39, "ε2": 18}, "interband_ε2": {"0.5 eV": 65, "0.75 eV": 41, "1 eV": 33, "1.25 eV": 25, "1.5 eV": 20, "2 eV": 17, "3 eV": 9.8, "5 eV": 7.6}, "colour_CIELAB": {"L*": 75, "a*": 2, "b*": 6, "C*": 6}, "sunlight_absorbed_by_an_opaque_piece_percent": 47, "daylight_through_a_10_nm_film_percent": 30, "width_of_hyperbolic_range_eV": 0.0, "absorption_of_a_small_sphere_in_water_um2_per_um3": {"400 to 700 nm": 19, "700 to 1350 nm": 6.1}, "mean_interband_ε2_from_800_to_2500_nm": 34}, "ground_state": {"method": "r²SCAN", "program": "dft", "energy_above_hull_meV_per_atom": 0, "magnetic_order": "none"}, "notes_on_the_results": {"notes": ["The free electrons' plasma energy is 2.64 eV (3.1 along a, 2.4 along b and 2.3 along c). The plasmon is given for light polarised along a, where the crystal conducts best. That polarisation's ε₁ first rises through zero at 1.36 eV, but with an ε₂ of 19 that is too damped to count as a plasmon. The lowest zero that is sharp, or has little loss, is the plasmon at 16.61 eV.", "For light polarised along a, the ε₂ of the transitions between bands is already over 1 at 0.3 eV, the lowest energy that is looked at, so no onset is given. A clear window, in which it stays under 1 just above the plasmon, is looked for only where the plasmon lies under 5 eV.", "At 633 nm, by axis, ε is 3.1 + 19i along a, −2.6 + 16i along b and 0.66 + 18i along c. Depending on the polarisation, it reflects 51% along a, 54% along b and 52% along c, a contrast of 3 points.", "The absorption of a small sphere of it in water has no strong, clear peak between 0.5 and 5 eV, but rises to 43 μm² per μm³ by 5 eV. The sphere's plasmon needs ε₁ near −3.5 and a small ε₂.", "From 0.36 eV to 2.89 eV, ε₁ is negative for one polarisation and positive for another, and that is the widest of several such stretches. But to count as hyperbolic it has to be larger in size than ε₂ in both, and no such range is 0.05 eV wide. Within that stretch it comes nearest at 0.92 eV, where ε is −12 + 25i along a, −1.4 + 52i along b and 8.8 + 30i along c."]}, "run_times": {"this_property": ["r²SCAN single point with independent-particle optics (18 atoms, 288 k-points, 150 empty bands): 28 min on 16 vCPUs (AMD EPYC)."]}}